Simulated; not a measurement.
{"formula": "Mg48Si34O85(OH)62", "space_group": "Pm", "property": "the elastic constants, and the bulk, shear and Young's moduli", "method": {"name": "small strains, starting from the crystal as relaxed in r²SCAN", "program": "our DFT code", "run_in": "r²SCAN", "as_run": ["Our DFT code strained the relaxed crystal, in r²SCAN."], "in_general": "The cell is strained slightly along each independent direction, its atoms are relaxed, and the elastic constants are read from the stresses, in the ground state's own method and magnetic order. The moduli are Hill's means for a dense polycrystal at 0 K. They say how a perfect crystal gives at first, and nothing of when it yields or breaks. Our DFT code, VASP or ABINIT gives the forces and stresses, and our own scripts fit the constants to them. Outside our DFT code they also relax the atoms, and they correct VASP's stress for its cutoff."}, "notes": ["Our DFT code strained the relaxed crystal, in r²SCAN."], "caution": "Some of these results are doubtful; see the notes after them.", "structure": {"cell": {"a": 7.27, "b": 9.238, "c": 43.406, "beta": 91.3}, "sites": [["Mg", "1a", 0, 0, 0], ["Mg", "1a", -0.0029, 0, 0.2498], ["Mg", "1a", 0.0213, 0, 0.1247], ["Mg", "1a", 0.827, 0, 0.6263], ["Mg", "1a", 0.8335, 0, 0.5017], ["Mg", "1a", 0.8597, 0, 0.7507], ["Mg", "1a", 0.9031, 0, 0.3765], ["Mg", "1a", 0.9339, 0, 0.8752], ["Mg", "1b", 0.0166, 0.5, 0.0623], ["Mg", "1b", 0.0154, 0.5, 0.1871], ["Mg", "1b", 0.8253, 0.5, 0.5641], ["Mg", "1b", 0.8377, 0.5, 0.6885], ["Mg", "1b", 0.8536, 0.5, 0.4391], ["Mg", "1b", 0.892, 0.5, 0.8131], ["Mg", "1b", 0.9496, 0.5, 0.3124], ["Mg", "1b", 0.9727, 0.5, 0.9375], ["Mg", "2c", -0.0111, 0.3341, 0.25], ["Mg", "2c", 0.0025, 0.3344, 1.0003], ["Mg", "2c", 0.0161, 0.1657, 0.0627], ["Mg", "2c", 0.0119, 0.1658, 0.1875], ["Mg", "2c", 0.0194, 0.3342, 0.125], ["Mg", "2c", 0.8278, 0.3342, 0.626], ["Mg", "2c", 0.8275, 0.1658, 0.5638], ["Mg", "2c", 0.8375, 0.1657, 0.6882], ["Mg", "2c", 0.8373, 0.3342, 0.5014], ["Mg", "2c", 0.8567, 0.3344, 0.7504], ["Mg", "2c", 0.8622, 0.1659, 0.4389], ["Mg", "2c", 0.893, 0.1664, 0.8125], ["Mg", "2c", 0.8975, 0.3342, 0.3759], ["Mg", "2c", 0.9341, 0.3353, 0.8753], ["Mg", "2c", 0.9551, 0.1659, 0.313], ["Mg", "2c", 0.9715, 0.1664, 0.9381], ["H", "1a", 0.1132, 0, 0.5456], ["H", "1a", 0.1179, 0, 0.6675], ["H", "1a", 0.1578, 0, 0.4242], ["H", "1a", 0.1645, 0, 0.7894], ["H", "1a", 0.2212, 0, 0.9146], ["H", "1a", 0.2366, 0, 0.2945], ["H", "1a", 0.2756, 0, 0.0395], ["H", "1a", 0.281, 0, 0.1664], ["H", "1a", 0.5619, 0, 0.5856], ["H", "1a", 0.5804, 0, 0.7119], ["H", "1a", 0.587, 0, 0.4576], ["H", "1a", 0.6449, 0, 0.8361], ["H", "1a", 0.6712, 0, 0.3316], ["H", "1a", 0.6984, 0, 0.9605], ["H", "1a", 0.7243, 0, 0.2044], ["H", "1a", 0.734, 0, 0.0826], ["H", "1b", 0.111, 0.5, 0.6065], ["H", "1b", 0.1257, 0.5, 0.4847], ["H", "1b", 0.1339, 0.5, 0.7284], ["H", "1b", 0.1989, 0.5, 0.8528], ["H", "1b", 0.1817, 0.5, 0.3573], ["H", "1b", 0.2567, 0.5, 0.9762], ["H", "1b", 0.2635, 0.5, 0.2309], ["H", "1b", 0.2839, 0.5, 0.1028], ["H", "1b", 0.5661, 0.5, 0.6487], ["H", "1b", 0.5674, 0.5, 0.5222], ["H", "1b", 0.6047, 0.5, 0.775], ["H", "1b", 0.6156, 0.5, 0.3942], ["H", "1b", 0.6686, 0.5, 0.8973], ["H", "1b", 0.6942, 0.5, 0.2648], ["H", "1b", 0.7237, 0.5, 0.0217], ["H", "1b", 0.7346, 0.5, 0.1435], ["H", "2c", 0.2227, 0.3266, 0.9148], ["H", "2c", 0.2253, 0.3276, 0.2947], ["H", "2c", 0.2567, 0.1709, 0.9784], ["H", "2c", 0.2768, 0.3265, 0.0419], ["H", "2c", 0.2635, 0.178, 0.2304], ["H", "2c", 0.2801, 0.3241, 0.1674], ["H", "2c", 0.2839, 0.1747, 0.1047], ["H", "2c", 0.5684, 0.1762, 0.5213], ["H", "2c", 0.562, 0.3249, 0.5839], ["H", "2c", 0.5657, 0.1739, 0.6465], ["H", "2c", 0.5789, 0.3272, 0.7092], ["H", "2c", 0.5871, 0.3217, 0.4583], ["H", "2c", 0.6046, 0.1703, 0.7727], ["H", "2c", 0.6272, 0.172, 0.3939], ["H", "2c", 0.6438, 0.3268, 0.8363], ["Si", "2c", 0.2076, 0.1657, 0.6068], ["Si", "2c", 0.2097, 0.3345, 0.5466], ["Si", "2c", 0.2144, 0.3343, 0.6672], ["Si", "2c", 0.2218, 0.1649, 0.4865], ["Si", "2c", 0.2306, 0.1655, 0.7274], ["Si", "2c", 0.2449, 0.3362, 0.4269], ["Si", "2c", 0.2564, 0.3353, 0.7872], ["Si", "2c", 0.3009, 0.1646, 0.8466], ["Si", "2c", 0.2926, 0.166, 0.3676], ["Si", "2c", 0.5657, 0.1646, 0.9031], ["Si", "2c", 0.5593, 0.3341, 0.3216], ["Si", "2c", 0.6057, 0.3354, 0.9626], ["Si", "2c", 0.6061, 0.1642, 0.2623], ["Si", "2c", 0.6266, 0.1654, 0.0223], ["Si", "2c", 0.6276, 0.3348, 0.2027], ["Si", "2c", 0.6373, 0.3344, 0.0825], ["Si", "2c", 0.6378, 0.1655, 0.1427], ["O", "1a", -0.0185, 0, 0.5442], ["O", "1a", -0.0138, 0, 0.6673], ["O", "1a", 0.027, 0, 0.4208], ["O", "1a", 0.033, 0, 0.7904], ["O", "1a", 0.0888, 0, 0.9147], ["O", "1a", 0.1046, 0, 0.295], ["O", "1a", 0.144, 0, 0.041], ["O", "1a", 0.1491, 0, 0.1673], ["O", "1a", 0.29, 0, 0.605], ["O", "1a", 0.3055, 0, 0.4853], ["O", "1a", 0.3115, 0, 0.7246], ["O", "1a", 0.3687, 0, 0.8383], ["O", "1a", 0.3642, 0, 0.3706], ["O", "1a", 0.4973, 0, 0.9113], ["O", "1a", 0.521, 0, 0.264], ["O", "1a", 0.5551, 0, 0.1448], ["O", "1a", 0.5453, 0, 0.0252], ["O", "1a", 0.6936, 0, 0.5843], ["O", "1a", 0.712, 0, 0.7102], ["O", "1a", 0.719, 0, 0.4578], ["O", "1a", 0.7773, 0, 0.836], ["O", "1a", 0.8032, 0, 0.3313], ["O", "1a", 0.8301, 0, 0.9599], ["O", "1a", 0.8558, 0, 0.2064], ["O", "1a", 0.8659, 0, 0.0831], ["O", "1b", -0.0057, 0.5, 0.4826], ["O", "1b", 0.0022, 0.5, 0.7288], ["O", "1b", 0.0671, 0.5, 0.8522], ["O", "1b", 0.0497, 0.5, 0.3576], ["O", "1b", 0.125, 0.5, 0.9778], ["O", "1b", 0.1315, 0.5, 0.231], ["O", "1b", 0.1522, 0.5, 0.1042], ["O", "1b", 0.2927, 0.5, 0.545], ["O", "1b", 0.2963, 0.5, 0.665], ["O", "1b", 0.3356, 0.5, 0.7827], ["O", "1b", 0.3297, 0.5, 0.4269], ["O", "1b", 0.4839, 0.5, 0.3214], ["O", "1b", 0.5262, 0.5, 0.967], ["O", "1b", 0.5442, 0.5, 0.2048], ["O", "1b", 0.5552, 0.5, 0.0848], ["O", "1b", 0.6978, 0.5, 0.6472], ["O", "1b", 0.6993, 0.5, 0.5213], ["O", "1b", 0.7363, 0.5, 0.7732], ["O", "1b", 0.7476, 0.5, 0.3939], ["O", "1b", 0.8003, 0.5, 0.8982], ["O", "1b", 0.825, 0.5, 0.2682], ["O", "1b", 0.8554, 0.5, 0.0216], ["O", "1b", 0.8663, 0.5, 0.1447], ["O", "1b", 0.9792, 0.5, 0.6058], ["O", "2c", -0.0118, 0.1661, 0.606], ["O", "2c", -0.0096, 0.3342, 0.5446], ["O", "2c", -0.0049, 0.3336, 0.6674], ["O", "2c", 0.0028, 0.1653, 0.4832], ["O", "2c", 0.0115, 0.1665, 0.7288], ["O", "2c", 0.0269, 0.3359, 0.4216], ["O", "2c", 0.0381, 0.3335, 0.7899], ["O", "2c", 0.0772, 0.1722, 0.3587], ["O", "2c", 0.0848, 0.1675, 0.8531], ["O", "2c", 0.0909, 0.3315, 0.9151], ["O", "2c", 0.0935, 0.333, 0.2945], ["O", "2c", 0.1246, 0.1667, 0.9781], ["O", "2c", 0.132, 0.1689, 0.2308], ["O", "2c", 0.1448, 0.3324, 0.0414], ["O", "2c", 0.1483, 0.3319, 0.1675], ["O", "2c", 0.152, 0.1678, 0.1044], ["O", "2c", 0.2909, 0.2588, 0.5782], ["O", "2c", 0.2936, 0.2417, 0.6381], ["O", "2c", 0.2975, 0.2405, 0.5185], ["O", "2c", 0.3054, 0.2588, 0.6981], ["O", "2c", 0.314, 0.2593, 0.4591], ["O", "2c", 0.3268, 0.2389, 0.7581], ["O", "2c", 0.3573, 0.2675, 0.8178], ["O", "2c", 0.3448, 0.2443, 0.4002], ["O", "2c", 0.4346, 0.2221, 0.8747], ["O", "2c", 0.4276, 0.244, 0.3439], ["O", "2c", 0.5069, 0.2681, 0.9317], ["O", "2c", 0.5089, 0.2653, 0.2879], ["O", "2c", 0.533, 0.2379, 0.9913], ["O", "2c", 0.537, 0.2353, 0.2295], ["O", "2c", 0.5493, 0.2603, 0.0512], ["O", "2c", 0.5512, 0.2624, 0.1705], ["O", "2c", 0.5554, 0.2393, 0.111], ["O", "2c", 0.6939, 0.3322, 0.5841], ["O", "2c", 0.6977, 0.1676, 0.647], ["O", "2c", 0.7001, 0.1681, 0.5212], ["O", "2c", 0.7109, 0.3326, 0.7098], ["O", "2c", 0.7186, 0.3311, 0.4579], ["O", "2c", 0.7366, 0.1666, 0.7728], ["O", "2c", 0.759, 0.167, 0.3943], ["O", "2c", 0.7755, 0.3316, 0.8357], ["O", "2c", 0.7825, 0.1675, 0.8972], ["O", "2c", 0.7752, 0.3281, 0.3302], ["O", "2c", 0.8244, 0.3335, 0.9603], ["O", "2c", 0.8243, 0.1639, 0.2674], ["O", "2c", 0.8458, 0.1663, 0.0215], ["O", "2c", 0.8467, 0.3347, 0.2058], ["O", "2c", 0.8572, 0.1658, 0.1444], ["O", "2c", 0.8567, 0.3339, 0.083]], "relaxed_in": "r²SCAN", "starting_structure": "a measured one from the Crystallography Open Database"}, "values": {"bulk_modulus_in_GPa": null, "shear_modulus_in_GPa": null, "Young's_modulus_in_GPa": null}, "notes_on_the_results": {"notes": ["Stiffness: a strain of about 1% moves atoms by up to 0.15 Å, too far for the stresses to be taken as linear in it, so there are no reliable elastic constants. The crystal is very soft along that motion, or unstable. Atoms of the site O75 move furthest, one of them roughly along [1−20], under the strain ε₂ = −1%, ε₄ = +1.5% (x along a and y in the plane of a and b).", "A linear fit to the stresses all the same gives, in GPa, C₁₁ = 82.5, C₁₂ = 14.7, C₁₃ = 17.7, C₂₂ = 215, C₂₃ = 60.6, C₃₃ = 196, C₄₄ = 70.3, C₅₅ = 20.3, C₆₆ = 16.5, C₁₅ = 2.8, C₂₅ = 0.4, C₃₅ = 1.2, C₄₆ = −4.1 (atoms relaxed under strains of about 1%, x along a and y in the plane of a and b). Hill's mean of those gives a bulk modulus of 66.9 GPa and a shear modulus of 39.6 GPa. These numbers may be far off, and don't count as results."]}, "run_times": {"this_calculation": ["Our DFT code, r²SCAN relaxation in a fixed cell for the elastic constants, 8 runs (291 atoms, 12 k-points): from 9.2 min to 30 min (both of those: 6 steps) on 16 vCPUs, summing to 2.3 h."]}}